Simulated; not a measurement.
{"film": "hydrogenated amorphous silicon carbonitride (SiCN:H) with 39% H", "gas": "H₂S", "bond": "Si–C", "reaction": "Si–C + H₂S → Si–SH + H–C", "method": "Plane-wave PAW DFT in VASP 6.6.1, at Γ, in fixed periodic cells with one molecule and no spin. The learned potential PET-MAD, with D3(BJ), proposed paths from each bond's roomiest sides, chose the bonds that DFT repeats, and chose the optimiser's steps. r²SCAN+rVV10 converged every minimum and saddle on its own forces at 400 eV, and relaxed down both sides of each saddle. Vibrations, and the energies that an outcome or a doubt quotes, are also at those settings. The other energies are single points at those structures, at 600 eV and with harder PAW datasets for most non-metals, in r²SCAN+rVV10, r²SCAN, rev-vdW-DF2 and PBE0-D3(BJ), of which the last three may prefer other structures. The top and the products were also tried as a triplet and with opposed spins, in r²SCAN+rVV10.", "cells": "The film is modelled by 5 periodic cells, with no surface, which were chosen from 12 for a low energy and a wide gap. Each was built from chosen groups, with no dangling bond, by Wooten, Winer and Weaire's bond switching on our own rough springs, at a chosen 1.9 g/cm³, so its chemistry is assumed, and a deposited film has more defects. The learned potential PET-MAD-S 1.6 then relaxed each, with or without a brief anneal, and kept whichever of 50 or more local disturbances lowered it, and r²SCAN+rVV10 relaxed it to zero stress. This record uses 3 of them, with their atoms relaxed again in VASP.", "atoms_in_a_cell": {"Si": 36, "N": 22, "C": 28, "H": 54}, "check_against_measurements": "These reactions missed our check against the literature, which is thin, and covers only H₂O and H₂ at Si–O, Ge–O, Si–Si and Si–N. With zero-point energies, r²SCAN+rVV10's lowest energies of reaction were 0.5 to 1.6 eV under four measured enthalpies, in silica, a sodium silicate and amorphous silicon, with one sign right. That mean error of 1.1 eV, or 530% of their size, misses both our first mark of 35% and the looser 0.3 eV that replaced it. Looking afterwards, we found each measured value between our lowest and typical ones, so these quickly made cells' most strained bonds are probably weaker than those that such measurements see. Only two of three measured orders were right, as H₂ came out harder to free from silicon than from its nitride. Two barriers met their mark of 25% on average, which says little: H₂'s release from silicon was 36% too high, and SiO₂'s typical barrier for H₂O matched a value that a model only extrapolates from the growth of cracks.", "known_errors": "In 14 such reactions of small molecules, all four functionals put the top too low against CCSD(T), by 0.16 to 0.23 eV on average (12 to 18%). So their agreement doesn't bound the error, and a rate may be 10³ to 10⁴ times too high at 25 °C, though tunnelling would raise the true one. Their energies of reaction were 0.03 to 0.05 eV off (4 to 8%). At 26 bonds in films, none of them a sulphide or selenide, our second DFT code agreed in r²SCAN+rVV10 to about 0.01 eV (1 to 2%). So did a 2×2×2 mesh, but for In₂O₃ and silicon's Si–Si, where it was 0.05 to 0.08 eV higher (3 to 13%). The search can miss the molecule's lowest pose near a bond, which leaves a barrier too low. The rest is by the learned potential. In a cell twice as wide, tops moved by 0.05 eV on average (3%) and products by 0.08 eV (13%), mostly down. The choice of random bonds leaves a typical value unsure by about 0.2 eV (11% of a top, and 27% of an energy of reaction), and a lowest value depends on these cells' few most strained bonds. In eight cases of silicon's compounds with no metal, a search with twice the effort moved no lowest or median top or energy of reaction by over 0.07 eV (7% of their mean size).", "definitions": "The molecule H–Y splits across one of the film's bonds M–X, to give M–Y and X–H. Here M is Si, X is C, and Y is the molecule's S. Energies over the free gas include the strain of making room in a cell of fixed volume, which a surface would spare, and which can outweigh the bonds' own energies in a dense film or for a large molecule. The molecule reacts alone, inside the film. A second molecule, a surface, a charge or a radical can lower the barrier greatly. Other reactions, as where H goes to an atom that isn't bonded to M, weren't searched, and may be easier or end lower. These products too may lie lower once they have moved further apart. The top is the path's highest saddle, and the barrier counts from the lowest minimum found before it, which is usually the intact molecule near the bond or bound to M. Its way through the film to that minimum isn't included, and may be the slower step. The potential also proposed other forms of the molecule and of the products near the path's two ends, and the ways between those and the path weren't followed. The energy of reaction is that of the products' lowest form found. Where the film relaxed lower once the gas was taken away, energies count from that. Rates are for one bond, by harmonic transition-state theory, with no tunnelling or back reaction. Only the molecule, M, X and X's own H vibrate, none more softly than 60 cm⁻¹. A prefactor goes with the barrier as given, and so holds the zero-point term. The rate at 1 bar is the rate once there times the chance that a molecule is there, in equilibrium with an ideal gas, and free energies have each gas at 1 bar. The film needn't last at these temperatures.", "search": "The cells have 216 such bonds. The potential searched 24 at random, and 24 more whose tops or products were their cell's lowest in a quicker look at the rest. At the random ones it found a saddle at 15, products that didn't last at 4, other bonds reacting too or instead at 4 and no path at 1. Those counts aren't DFT's.", "summary_eV": {"the lowest top over the free gas": {"r²SCAN+rVV10": 0.63, "r²SCAN": 0.94, "rev-vdW-DF2": 0.61, "PBE0-D3(BJ)": 0.6, "note": "The path's stretches weren't all joined by saddles' own descents, so it may have a further hump."}, "the barrier at the bond with the lowest top": {"r²SCAN+rVV10": 1.1, "r²SCAN": 1.12, "rev-vdW-DF2": 1.09, "PBE0-D3(BJ)": 1.12, "note": "The path's stretches weren't all joined by saddles' own descents, so it may have a further hump."}, "the lowest energy of reaction": {"r²SCAN+rVV10": -1.71, "r²SCAN": -1.42, "rev-vdW-DF2": -1.59, "PBE0-D3(BJ)": -1.75}, "a typical top over the free gas": {"r²SCAN+rVV10": 2.61, "r²SCAN": 2.97, "rev-vdW-DF2": 2.52, "PBE0-D3(BJ)": 2.49, "note": "It's over 3 bonds. The potential found a path of this reaction's own at only 15 of 24 random bonds."}, "a typical barrier": {"r²SCAN+rVV10": 2.15, "r²SCAN": 2.16, "rev-vdW-DF2": 2.05, "PBE0-D3(BJ)": 2.16, "note": "It's over 3 bonds. The potential found a path of this reaction's own at only 15 of 24 random bonds."}, "a typical energy of reaction": {"r²SCAN+rVV10": 1.34, "r²SCAN": 1.68, "rev-vdW-DF2": 1.33, "PBE0-D3(BJ)": 1.15, "note": "It's over 3 bonds. The potential found a path of this reaction's own at only 15 of 24 random bonds."}}, "methods_agree_on": {"the sign of the lowest energy of reaction": true, "the sign of a typical energy of reaction": true, "the order of the bonds' tops": true, "the order of their energies of reaction": true}, "bonds": [{"cell": 1, "atoms_M_and_X": [16, 74], "chosen_for": "a low top", "outcome": "The path has one saddle. The products' lowest form is 0.11 eV under the path's own end.", "over_the_free_gas_and_the_bare_film_eV": {"before the top": {"r²SCAN+rVV10": -0.46, "r²SCAN": -0.19, "rev-vdW-DF2": -0.47, "PBE0-D3(BJ)": -0.51}, "top": {"r²SCAN+rVV10": 0.63, "r²SCAN": 0.94, "rev-vdW-DF2": 0.61, "PBE0-D3(BJ)": 0.6}, "products": {"r²SCAN+rVV10": -0.59, "r²SCAN": -0.29, "rev-vdW-DF2": -0.44, "PBE0-D3(BJ)": -0.73}}, "barrier_eV": {"r²SCAN+rVV10": 1.1, "r²SCAN": 1.12, "rev-vdW-DF2": 1.09, "PBE0-D3(BJ)": 1.12}, "r²SCAN+rVV10": {"zero-point_energies_to_add_eV": {"before the top": 0.04, "top": 0.03, "products": 0.18}, "top's_imaginary_wavenumber_with_the_rest_of_the_film_held_per_cm": 7, "bare_film": {"M's_neighbours_Å": "N 1.77, N 1.80, C 1.89, C 1.92", "X's_neighbours_Å": "H 1.10, Si 1.88, Si 1.89, Si 1.92", "angles_at_X_from_M_degrees": [93, 102, 146], "distances_Å": {"M–X": 1.92}, "Bader_charges": {"M": 2.87, "X": -2.11}, "gap_at_Γ_eV": {"r²SCAN+rVV10": 3.94, "PBE0-D3(BJ)": 5.49}}, "before the top": {"distances_Å": {"M–X": 1.93, "M–Y": 4.38, "Y–H": 1.34, "X–H": 3.53}, "Bader_charges": {"M": 2.87, "X": -2.12, "Y": 0.05, "H": -0.03}, "Y's_neighbours_Å": "H 1.34, H 1.35", "gap_at_Γ_eV": {"r²SCAN+rVV10": 3.93, "PBE0-D3(BJ)": 5.52}}, "top": {"distances_Å": {"M–X": 2.24, "M–Y": 3.15, "Y–H": 2.11, "X–H": 1.15}, "Bader_charges": {"M": 2.79, "X": -1.74, "Y": -0.55, "H": 0.2}, "gap_at_Γ_eV": {"r²SCAN+rVV10": 2.83, "PBE0-D3(BJ)": 4.28}}, "products": {"distances_Å": {"M–X": 3.03, "M–Y": 2.2, "Y–H": 2.05, "X–H": 1.09}, "Bader_charges": {"M": 2.83, "X": -1.49, "Y": -0.6, "H": 0.03}, "Y's_neighbours_Å": "H 1.35, Si 2.20", "gap_at_Γ_eV": {"r²SCAN+rVV10": 3.79, "PBE0-D3(BJ)": 5.32}}, "atoms_about_M_at_the_top_Å": "Si(M) 0.00 0.00 0.00; N -0.78 -1.19 0.99; N 1.13 0.85 1.04; C -1.59 0.79 -0.69; H(H) 1.22 -0.92 -1.49; C(X) 0.99 0.08 -2.01; H -0.04 0.30 -2.27; H -0.19 -2.00 1.17; H -2.15 -0.13 -0.90; Si 0.21 1.94 2.07; Si -1.68 -0.57 2.36; Si 2.13 1.56 -1.69; S(Y) 1.76 -2.60 -0.33; H 2.87 -1.14 1.42; H 0.99 -3.21 -1.24; H -1.28 0.21 -3.66; Si 1.27 -0.68 -3.80; H 0.10 -1.59 -3.96; H 3.01 -2.04 -2.81; C 2.89 -1.55 -3.78; H 4.43 -2.40 -1.27", "rates": {"25 °C": {"log10_prefactor_per_s": 11.4, "log10_rate_once_there_per_s": -7.1, "log10_rate_at_1_bar_per_s": -7.2, "its_range_over_the_methods": [-11.6, -7.0], "free_energy_of_reaction_eV": 0.07}, "400 °C": {"log10_prefactor_per_s": 11.2, "log10_rate_once_there_per_s": 3.0, "log10_rate_at_1_bar_per_s": 0.0, "its_range_over_the_methods": [-2.3, 0.2], "free_energy_of_reaction_eV": 0.71}, "900 °C": {"log10_prefactor_per_s": 11.2, "log10_rate_once_there_per_s": 6.4, "log10_rate_at_1_bar_per_s": 2.4, "its_range_over_the_methods": [1.1, 2.5], "free_energy_of_reaction_eV": 1.52}}}, "doubts": ["Some of these results are doubtful; see the notes after them."], "notes_on_the_results": {"doubts": ["The path's stretches weren't all joined by saddles' own descents, so it may have a further hump."]}}, {"cell": 1, "atoms_M_and_X": [27, 74], "chosen_for": "a low top and low products", "outcome": "The path has one saddle. The barrier counts from another minimum of the molecule's, which lies 0.02 eV under the path's start. With the rest of the film held, the reacting atoms have no unstable vibration at the top, so their softest stands in for it, and any rate is rougher.", "over_the_free_gas_and_the_bare_film_eV": {"before the top": {"r²SCAN+rVV10": -0.46, "r²SCAN": -0.19, "rev-vdW-DF2": -0.47, "PBE0-D3(BJ)": -0.52}, "top": {"r²SCAN+rVV10": 1.2, "r²SCAN": 1.49, "rev-vdW-DF2": 1.11, "PBE0-D3(BJ)": 1.21}, "products": {"r²SCAN+rVV10": -1.71, "r²SCAN": -1.42, "rev-vdW-DF2": -1.59, "PBE0-D3(BJ)": -1.75}}, "barrier_eV": {"r²SCAN+rVV10": 1.66, "r²SCAN": 1.67, "rev-vdW-DF2": 1.58, "PBE0-D3(BJ)": 1.72}, "r²SCAN+rVV10": {"zero-point_energies_to_add_eV": {"before the top": 0.04, "top": 0.06, "products": 0.14}, "bare_film": {"M's_neighbours_Å": "H 1.49, N 1.77, C 1.85, C 1.89", "X's_neighbours_Å": "H 1.10, Si 1.88, Si 1.89, Si 1.92", "angles_at_X_from_M_degrees": [90, 110, 146], "distances_Å": {"M–X": 1.89}, "Bader_charges": {"M": 2.83, "X": -2.11}, "gap_at_Γ_eV": {"r²SCAN+rVV10": 3.94, "PBE0-D3(BJ)": 5.49}}, "before the top": {"distances_Å": {"M–X": 1.89, "M–Y": 4.94, "Y–H": 1.35, "X–H": 5.46}, "Bader_charges": {"M": 2.83, "X": -2.1, "Y": 0.06, "H": -0.02}, "Y's_neighbours_Å": "H 1.34, H 1.35", "gap_at_Γ_eV": {"r²SCAN+rVV10": 3.94, "PBE0-D3(BJ)": 5.52}}, "top": {"distances_Å": {"M–X": 2.49, "M–Y": 2.88, "Y–H": 2.24, "X–H": 1.11}, "Bader_charges": {"M": 2.64, "X": -1.55, "Y": -0.55, "H": 0.17}, "gap_at_Γ_eV": {"r²SCAN+rVV10": 2.57, "PBE0-D3(BJ)": 4.07}}, "products": {"distances_Å": {"M–X": 3.84, "M–Y": 2.17, "Y–H": 4.03, "X–H": 1.1}, "Bader_charges": {"M": 2.8, "X": -1.42, "Y": -0.66, "H": 0.01}, "Y's_neighbours_Å": "H 1.34, Si 2.17", "gap_at_Γ_eV": {"r²SCAN+rVV10": 3.87, "PBE0-D3(BJ)": 5.45}}, "atoms_about_M_at_the_top_Å": "Si(M) 0.00 0.00 0.00; H -1.31 -0.66 -0.19; N -0.02 1.32 -1.13; C 1.71 -0.59 -0.13; H -1.17 1.02 1.52; H 1.71 -1.16 -1.07; H(H) 0.27 0.20 2.32; H -0.95 1.59 -1.44; H 1.99 -1.28 0.66; C(X) -0.31 1.14 2.20; S(Y) 0.29 -2.02 2.04; H -2.57 1.43 0.24; Si 0.76 2.71 2.18; H -0.65 -1.96 2.99; H 3.07 -1.25 2.54; Si -1.32 1.34 3.81; C 2.13 2.07 3.44; C -2.94 2.04 3.15; H -2.22 -3.25 2.83; N -0.22 2.17 4.93", "rates": {"25 °C": {"log10_prefactor_per_s": 11.1, "log10_rate_once_there_per_s": -17.0, "log10_rate_at_1_bar_per_s": -17.1, "its_range_over_the_methods": [-21.4, -15.8], "free_energy_of_reaction_eV": -1.1}, "400 °C": {"log10_prefactor_per_s": 11.2, "log10_rate_once_there_per_s": -1.3, "log10_rate_at_1_bar_per_s": -4.5, "its_range_over_the_methods": [-6.6, -3.8], "free_energy_of_reaction_eV": -0.5}, "900 °C": {"log10_prefactor_per_s": 11.2, "log10_rate_once_there_per_s": 4.0, "log10_rate_at_1_bar_per_s": -0.1, "its_range_over_the_methods": [-1.4, 0.2], "free_energy_of_reaction_eV": 0.26}}}}, {"cell": 2, "atoms_M_and_X": [27, 72], "chosen_for": "being typical", "outcome": "The path has one saddle. The barrier counts from another minimum of the molecule's, which lies 0.16 eV under the path's start. The products' lowest form is 0.06 eV under the path's own end.", "over_the_free_gas_and_the_bare_film_eV": {"before the top": {"r²SCAN+rVV10": 0.91, "r²SCAN": 1.27, "rev-vdW-DF2": 0.88, "PBE0-D3(BJ)": 0.74}, "top": {"r²SCAN+rVV10": 2.88, "r²SCAN": 3.24, "rev-vdW-DF2": 2.78, "PBE0-D3(BJ)": 2.75}, "products": {"r²SCAN+rVV10": 2.04, "r²SCAN": 2.39, "rev-vdW-DF2": 1.98, "PBE0-D3(BJ)": 1.85}}, "barrier_eV": {"r²SCAN+rVV10": 1.97, "r²SCAN": 1.97, "rev-vdW-DF2": 1.9, "PBE0-D3(BJ)": 2.01}, "r²SCAN+rVV10": {"zero-point_energies_to_add_eV": {"before the top": 0.12, "top": 0.03, "products": 0.14}, "top's_imaginary_wavenumber_with_the_rest_of_the_film_held_per_cm": 363, "bare_film": {"M's_neighbours_Å": "N 1.75, C 1.88, C 1.90, C 1.96", "X's_neighbours_Å": "H 1.10, Si 1.86, Si 1.90, Si 1.91", "angles_at_X_from_M_degrees": [104, 110, 121], "distances_Å": {"M–X": 1.9}, "Bader_charges": {"M": 2.82, "X": -2.09}, "gap_at_Γ_eV": {"r²SCAN+rVV10": 3.89, "PBE0-D3(BJ)": 5.46}}, "before the top": {"distances_Å": {"M–X": 1.9, "M–Y": 3.29, "Y–H": 1.34, "X–H": 3.03}, "Bader_charges": {"M": 2.78, "X": -2.05, "Y": 0.06, "H": -0.07}, "Y's_neighbours_Å": "H 1.34, H 1.35", "gap_at_Γ_eV": {"r²SCAN+rVV10": 3.82, "PBE0-D3(BJ)": 5.4}}, "top": {"distances_Å": {"M–X": 2.3, "M–Y": 2.4, "Y–H": 1.9, "X–H": 1.21}, "Bader_charges": {"M": 2.73, "X": -1.68, "Y": -0.47, "H": 0.08}, "gap_at_Γ_eV": {"r²SCAN+rVV10": 3.65, "PBE0-D3(BJ)": 5.18}}, "products": {"distances_Å": {"M–X": 2.75, "M–Y": 2.2, "Y–H": 2.87, "X–H": 1.11}, "Bader_charges": {"M": 2.71, "X": -1.35, "Y": -0.7, "H": -0.12}, "Y's_neighbours_Å": "H 1.35, Si 2.20", "gap_at_Γ_eV": {"r²SCAN+rVV10": 3.33, "PBE0-D3(BJ)": 4.82}}, "atoms_about_M_at_the_top_Å": "Si(M) 0.00 0.00 0.00; H(H) -1.29 -1.04 -0.63; N 1.77 0.09 -0.17; C 0.07 -0.69 1.76; C -0.19 1.64 -1.12; C(X) -0.62 -1.79 -1.31; S(Y) -2.36 0.14 0.39; H 0.75 1.62 -1.69; H 0.99 -1.26 1.90; H -0.79 -1.29 2.07; C 1.03 2.16 1.66; H -2.52 -0.99 1.09; Si 2.43 1.49 0.65; Si 0.24 0.84 2.84; H -1.42 -2.49 -0.97; Si -1.24 -1.18 -2.98; H -2.93 -0.16 -1.80; Si 0.74 -3.12 -1.56; C 2.05 -2.10 -2.37; N 0.12 -0.38 -3.80; N -2.82 -0.60 -2.73; H -4.41 -1.00 -0.26; H -3.65 0.48 2.63; N -1.56 -2.52 -3.98; N 0.08 -4.42 -2.56", "rates": {"25 °C": {"log10_prefactor_per_s": 14.2, "log10_rate_once_there_per_s": -19.1, "log10_rate_at_1_bar_per_s": -44.6, "its_range_over_the_methods": [-50.7, -42.4], "free_energy_of_reaction_eV": 2.67}, "400 °C": {"log10_prefactor_per_s": 13.6, "log10_rate_once_there_per_s": -1.2, "log10_rate_at_1_bar_per_s": -17.3, "its_range_over_the_methods": [-20.0, -16.3], "free_energy_of_reaction_eV": 3.3}, "900 °C": {"log10_prefactor_per_s": 13.4, "log10_rate_once_there_per_s": 4.9, "log10_rate_at_1_bar_per_s": -7.7, "its_range_over_the_methods": [-9.3, -7.2], "free_energy_of_reaction_eV": 4.11}}}}, {"cell": 3, "atoms_M_and_X": [9, 79], "chosen_for": "being typical", "outcome": "The path has one saddle.", "over_the_free_gas_and_the_bare_film_eV": {"before the top": {"r²SCAN+rVV10": 0.71, "r²SCAN": 1.05, "rev-vdW-DF2": 0.73, "PBE0-D3(BJ)": 0.57}, "top": {"r²SCAN+rVV10": 2.04, "r²SCAN": 2.39, "rev-vdW-DF2": 1.95, "PBE0-D3(BJ)": 1.91}, "products": {"r²SCAN+rVV10": 0.72, "r²SCAN": 1.05, "rev-vdW-DF2": 0.78, "PBE0-D3(BJ)": 0.51}}, "barrier_eV": {"r²SCAN+rVV10": 1.33, "r²SCAN": 1.34, "rev-vdW-DF2": 1.23, "PBE0-D3(BJ)": 1.34}, "r²SCAN+rVV10": {"zero-point_energies_to_add_eV": {"before the top": 0.1, "top": 0.02, "products": 0.18}, "top's_imaginary_wavenumber_with_the_rest_of_the_film_held_per_cm": 273, "bare_film": {"M's_neighbours_Å": "N 1.73, N 1.77, C 1.84, C 1.92", "X's_neighbours_Å": "H 1.09, H 1.10, Si 1.84, Si 1.88", "angles_at_X_from_M_degrees": [106, 113, 114], "distances_Å": {"M–X": 1.84}, "Bader_charges": {"M": 2.92, "X": -1.45}, "gap_at_Γ_eV": {"r²SCAN+rVV10": 4.08, "PBE0-D3(BJ)": 5.67}}, "before the top": {"distances_Å": {"M–X": 1.87, "M–Y": 3.33, "Y–H": 1.35, "X–H": 2.77}, "Bader_charges": {"M": 2.88, "X": -1.46, "Y": -0.02, "H": 0.02}, "Y's_neighbours_Å": "H 1.34, H 1.35", "gap_at_Γ_eV": {"r²SCAN+rVV10": 4.05, "PBE0-D3(BJ)": 5.67}}, "top": {"distances_Å": {"M–X": 2.18, "M–Y": 2.79, "Y–H": 1.94, "X–H": 1.22}, "Bader_charges": {"M": 2.87, "X": -1.21, "Y": -0.5, "H": 0.1}, "gap_at_Γ_eV": {"r²SCAN+rVV10": 4.03, "PBE0-D3(BJ)": 5.59}}, "products": {"distances_Å": {"M–X": 3.2, "M–Y": 2.17, "Y–H": 2.5, "X–H": 1.07}, "Bader_charges": {"M": 2.88, "X": -0.69, "Y": -0.65, "H": -0.02}, "Y's_neighbours_Å": "H 1.34, Si 2.17", "gap_at_Γ_eV": {"r²SCAN+rVV10": 4.04, "PBE0-D3(BJ)": 5.64}}, "atoms_about_M_at_the_top_Å": "Si(M) 0.00 0.00 0.00; N 0.77 1.51 -0.24; N -1.60 -0.12 -0.76; H(H) 0.14 -0.35 1.76; C 0.52 -1.67 -0.67; C(X) -1.08 -0.34 1.86; H -1.76 0.43 1.51; H 0.80 -2.23 0.23; Si -1.36 -1.83 -1.00; S(Y) 2.04 -0.74 1.75; Si -1.73 0.81 -2.19; Si -0.37 2.87 -0.58; H 0.52 0.57 -2.86; Si 2.58 1.39 -0.46; H -0.86 -0.06 2.90; H -2.02 2.38 1.15; Si -1.73 -2.09 1.96; N -1.96 -2.77 0.33; H 2.23 0.22 2.66; H 0.56 -2.70 2.34; H -1.30 2.11 3.16; H 0.05 0.72 3.97; C -0.38 -3.00 2.81; C 3.87 1.42 0.92; H 4.21 0.44 1.25; H 2.00 -2.07 3.68; H 4.23 -1.92 2.89", "rates": {"25 °C": {"log10_prefactor_per_s": 13.8, "log10_rate_once_there_per_s": -8.7, "log10_rate_at_1_bar_per_s": -30.1, "its_range_over_the_methods": [-36.1, -27.9], "free_energy_of_reaction_eV": 1.38}, "400 °C": {"log10_prefactor_per_s": 13.2, "log10_rate_once_there_per_s": 3.3, "log10_rate_at_1_bar_per_s": -10.7, "its_range_over_the_methods": [-13.3, -9.7], "free_energy_of_reaction_eV": 2.02}, "900 °C": {"log10_prefactor_per_s": 13.1, "log10_rate_once_there_per_s": 7.3, "log10_rate_at_1_bar_per_s": -3.9, "its_range_over_the_methods": [-5.4, -3.3], "free_energy_of_reaction_eV": 2.83}}}}, {"cell": 3, "atoms_M_and_X": [14, 70], "chosen_for": "being typical", "outcome": "The path has one saddle. With the rest of the film held, the reacting atoms have no unstable vibration at the top, so their softest stands in for it, and any rate is rougher. The products' lowest form is 0.10 eV under the path's own end.", "over_the_free_gas_and_the_bare_film_eV": {"before the top": {"r²SCAN+rVV10": -0.22, "r²SCAN": 0.11, "rev-vdW-DF2": -0.19, "PBE0-D3(BJ)": -0.31}, "top": {"r²SCAN+rVV10": 2.92, "r²SCAN": 3.28, "rev-vdW-DF2": 2.82, "PBE0-D3(BJ)": 2.81}, "products": {"r²SCAN+rVV10": 1.26, "r²SCAN": 1.59, "rev-vdW-DF2": 1.23, "PBE0-D3(BJ)": 1.08}}, "barrier_eV": {"r²SCAN+rVV10": 3.14, "r²SCAN": 3.17, "rev-vdW-DF2": 3.01, "PBE0-D3(BJ)": 3.13}, "r²SCAN+rVV10": {"zero-point_energies_to_add_eV": {"before the top": 0.07, "top": 0.04, "products": 0.17}, "bare_film": {"M's_neighbours_Å": "H 1.49, N 1.76, C 1.85, C 1.89", "X's_neighbours_Å": "H 1.10, Si 1.85, Si 1.85, Si 1.89", "angles_at_X_from_M_degrees": [106, 110, 116], "distances_Å": {"M–X": 1.85}, "Bader_charges": {"M": 2.83, "X": -2.12}, "gap_at_Γ_eV": {"r²SCAN+rVV10": 4.08, "PBE0-D3(BJ)": 5.67}}, "before the top": {"distances_Å": {"M–X": 1.84, "M–Y": 4.55, "Y–H": 1.35, "X–H": 4.18}, "Bader_charges": {"M": 2.82, "X": -2.12, "Y": -0.05, "H": -0.03}, "Y's_neighbours_Å": "H 1.35, H 1.36", "gap_at_Γ_eV": {"r²SCAN+rVV10": 4.09, "PBE0-D3(BJ)": 5.67}}, "top": {"distances_Å": {"M–X": 2.09, "M–Y": 2.62, "Y–H": 2.3, "X–H": 1.18}, "Bader_charges": {"M": 2.76, "X": -1.77, "Y": -0.51, "H": 0.09}, "gap_at_Γ_eV": {"r²SCAN+rVV10": 3.4, "PBE0-D3(BJ)": 4.91}}, "products": {"distances_Å": {"M–X": 2.83, "M–Y": 2.15, "Y–H": 4.12, "X–H": 1.08}, "Bader_charges": {"M": 2.75, "X": -1.42, "Y": -0.62, "H": -0.04}, "Y's_neighbours_Å": "H 1.35, Si 2.15", "gap_at_Γ_eV": {"r²SCAN+rVV10": 4.09, "PBE0-D3(BJ)": 5.7}}, "atoms_about_M_at_the_top_Å": "Si(M) 0.00 0.00 0.00; H -0.95 -0.78 0.83; N 0.80 1.52 -0.29; H(H) -1.13 0.16 -1.36; C 1.62 -1.01 0.34; C(X) -0.48 -0.64 -1.93; S(Y) -1.98 1.71 0.12; H -1.14 2.49 0.80; Si 1.94 1.97 0.91; H -1.30 -0.43 -2.65; Si 0.76 0.23 -3.14; Si -0.81 -2.52 -1.96; H -3.26 0.18 -0.70; N 0.07 1.82 -3.02; H -0.31 3.77 -1.28; H -3.19 -0.33 -2.41; C -3.76 -0.40 -1.47; H -3.85 1.08 1.67; N -1.14 -2.79 -3.67; H -4.75 1.84 0.46", "rates": {"25 °C": {"log10_prefactor_per_s": 12.8, "log10_rate_once_there_per_s": -40.3, "log10_rate_at_1_bar_per_s": -45.3, "its_range_over_the_methods": [-51.4, -43.5], "free_energy_of_reaction_eV": 1.91}, "400 °C": {"log10_prefactor_per_s": 12.5, "log10_rate_once_there_per_s": -11.0, "log10_rate_at_1_bar_per_s": -17.4, "its_range_over_the_methods": [-20.1, -16.6], "free_energy_of_reaction_eV": 2.53}, "900 °C": {"log10_prefactor_per_s": 12.5, "log10_rate_once_there_per_s": -1.0, "log10_rate_at_1_bar_per_s": -7.7, "its_range_over_the_methods": [-9.3, -7.3], "free_energy_of_reaction_eV": 3.32}}}}], "run_times": ["r²SCAN+rVV10 relaxation of the film alone, in VASP, 3 runs (140 atoms): 214 to 271 s each on 16 vCPUs (AMD EPYC, Intel Xeon).", "a search for the reaction's paths with the learned potential PET-MAD and D3(BJ), 3 runs (143 atoms): 8,133 to 11,284 s each on 8 vCPUs (AMD EPYC, Intel Xeon).", "r²SCAN+rVV10 search for the saddle and its two sides, in VASP, with the learned potential PET-MAD choosing the steps, 5 runs (143 atoms): 2,011 to 3,220 s each on 16 vCPUs (AMD EPYC, Intel Xeon).", "r²SCAN+rVV10 relaxation of the products, in VASP, with the learned potential PET-MAD choosing the steps, 5 runs (143 atoms): 163 to 362 s each on 16 vCPUs (AMD EPYC).", "single points in r²SCAN+rVV10, then rev-vdW-DF2, then r²SCAN, then PBE0-D3(BJ), in VASP, 19 runs (3 to 143 atoms): 213 to 1,381 s each on 16 vCPUs (AMD EPYC, Intel Xeon).", "r²SCAN+rVV10 vibrations of the reacting atoms, by finite differences, in VASP, 20 runs (140 to 143 atoms): 665 to 2,333 s each on 16 vCPUs (AMD EPYC, Intel Xeon).", "r²SCAN+rVV10 single points with no spin, opposed spins and as a triplet, in VASP, 10 runs (143 atoms): 400 to 1,373 s each on 16 vCPUs (AMD EPYC, Intel Xeon).", "r²SCAN+rVV10 relaxation of the film once the gas is taken out, in VASP, with the learned potential PET-MAD choosing the steps, 5 runs (140 atoms): 211 to 433 s each on 16 vCPUs (AMD EPYC, Intel Xeon).", "r²SCAN+rVV10 relaxation and vibrations of the free gas, in VASP (3 atoms): 383 s on 16 vCPUs (AMD EPYC)."]}